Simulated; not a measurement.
{"formula": "Cs3AcV2S8", "space_group": "P-3m1", "property": "refractive index and optical absorption", "method": {"name": "r²SCAN+rVV10 by independent particles, moved to HSE06's gap, without excitons, local fields, phonons or spin–orbit coupling", "program": "dft", "known_error": "In our tests on 54 crystals with direct gaps over 1.2 eV, it missed the refractive index measured below the gap by 3% on average, while Abbe numbers were about a quarter too high, and absorption near the edge was often only half the measured."}, "notes": ["The onsets share the error of HSE06's gap. We have no test on such crystals, and in our tests on other compounds of early transition metals HSE06 was usually wider than the measured gap, mostly an edge of absorption, by 0.4 to 1.0 eV.", "The remaining notes are on the crystal's structure and ground state.", "The gap in r²SCAN+rVV10 is typically 20 to 30% too narrow, by our tests."], "values": {"refractive_index_at_long_wavelengths": 2.3, "electronic_permittivity": 5.28, "refractive_index_at_589_nm": 2.66, "refractive_index_at_589_nm_by_polarisation": {"across c": 2.67, "along c": 2.64}, "birefringence_at_long_wavelengths": 0.046, "birefringence_at_589_nm": 0.027, "abbe_number": null, "onset_of_direct_absorption_at_1_per_μm_eV": 2.34, "onset_above_band_gap_eV": 0.07, "onset_of_direct_absorption_at_10_per_μm_eV": 2.59, "direct_absorption_at_589_nm_per_μm": 0, "efficiency_of_an_ideal_solar_cell_0.5_μm_thick_by_direct_absorption_percent": 15.0}, "structure": {"cell": {"a": 7.42, "c": 9.569}, "sites": [["Cs", "1a", 0, 0, 0], ["Cs", "2d", "1/3", "2/3", 0.3451], ["Ac", "1b", 0, 0, 0.5], ["V", "2d", "1/3", "2/3", 0.77], ["S", "2d", "1/3", "2/3", 0.9856], ["S", "6i", 0.1751, 0.8249, 0.6923]], "relaxed_in": "r²SCAN+rVV10", "starting_structure": "a calculated one from the Alexandria database"}, "ground_state": {"method": "r²SCAN+rVV10", "program": "dft", "energy_above_hull_meV_per_atom": 74, "magnetic_order": "none"}, "notes_on_the_results": {"notes": ["Every transition is moved up by 0.68 eV, which makes the least direct gap 2.33 eV, as in HSE06. The band gap in HSE06 is 2.27 eV, and without phonons nothing is absorbed between the two.", "The transition across r²SCAN+rVV10's least direct gap, at M, is forbidden or nearly so: its Kane energy 2|p|²/m is under 0.01 eV. The first transition at that point whose mean Kane energy is 1 eV or more lies 1.41 eV higher.", "The polarisations' onsets lie close together: their spread, from where one reaches 1 per μm to where all do, is 0.01 eV.", "Up to 9 eV, the mean ε₂, smoothed by 0.1 eV, has 6 peaks, of which the lowest in energy and the most prominent are 6.5 at 2.8 eV, 7.6 at 3.7 eV, 5.9 at 5.7 eV and 3.2 at 7.0 eV.", "The mean index rises by 0.7389 from 656 to 486 nm, for an Abbe number of 2.3, which doesn't count, since the crystal absorbs at or near those wavelengths.", "Sunlight (AM1.5G) offers 9.5 mA/cm² above the band gap of 2.27 eV, of which a film 500 nm thick on a mirror, with no reflection at its front, absorbs 8.3 by direct transitions. With only the radiative loss of a perfect absorber with that gap, a film's efficiency would be 15.0%."]}, "run_times": {"this_property": ["HSE06 single point with band energies (14 atoms, 18 k-points, bands at 2 k-points): 34 s on 32 vCPUs (Intel Xeon).", "r²SCAN+rVV10 single point with independent-particle optics, 2 runs (14 atoms, 36 k-points): 56 s (1 k-point for the optics, 50 empty bands) and 5.6 min (101 empty bands, k·p interpolation between the k-points) on 4 vCPUs (Intel Xeon).", "Together these used 44 vCPU-minutes."]}}